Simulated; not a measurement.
{"formula": "C2H3N3S", "space_group": "P2_1/c", "property": "lattice thermal conductivity", "of": {"temperature_K": 600}, "method": {"name": "the phonons' Boltzmann equation with three-phonon, four-phonon and isotope scattering, and wave-like tunnelling between branches, on forces from r²SCAN+rVV10", "program": "The DFT code, phono3py 4.13 and FourPhonon 1.3, with our own scripts for the force constants", "known_error": "In our tests near 300 K, some in PBEsol, crystals that were too anharmonic for this method or had imaginary modes came out at 0.3 to 4 times the measured value."}, "notes": ["An element's sites are numbered in the order in which the structure lists them.", "Wavevectors q are in the reciprocal axes of the conventional cell.", "The remaining notes are on the crystal's structure and ground state.", "In a crystal of molecules, the gap in r²SCAN+rVV10 was typically 35 to 45% narrower than by G₀W₀ in our tests."], "caution": "Some of these results are doubtful; see the notes after them.", "values": {"conductivity_W_per_m_K": null}, "structure": {"cell": {"a": 5.468, "b": 13.285, "c": 6.304, "beta": 122.04}, "sites": [["C", "4e", 0.1091, 0.1706, -0.0012], ["C", "4e", 0.3527, 0.5916, 0.679], ["H", "4e", 0.3048, 0.2093, 0.0433], ["H", "4e", 0.2665, 0.073, 0.4938], ["H", "4e", 0.3017, 0.0084, 0.7583], ["N", "4e", 0.078, 0.1231, 0.1624], ["N", "4e", 0.1838, 0.5783, 0.4339], ["N", "4e", 0.3827, 0.0546, 0.6794], ["S", "4e", 0.1895, 0.6639, 0.8025]], "relaxed_in": "r²SCAN+rVV10", "starting_structure": "a measured one from the Crystallography Open Database"}, "ground_state": {"method": "r²SCAN+rVV10", "program": "dft", "energy_above_hull_meV_per_atom": 223, "magnetic_order": "none"}, "notes_on_the_results": {"notes": ["The conductivity isn't settled, since the calculation gives its phonons a mean width of 44.6% of their frequencies, counting none as over 100%, which is too wide for the method, whose limit is 8%. That width may be the method's error, since the crystal has stiff bonds, with phonons up to 3397 cm⁻¹, and where such bonds swing, as in a molecular ion, this method can overstate four-phonon scattering. Without four-phonon scattering, whose calculated rates are unsure once they are so high, the mean width would be 4.9%. The fitted force constants give no imaginary phonon.", "Much of the heat would pass by tunnelling between modes, which this method overestimates in a crystal of weakly bound layers, chains or molecules. The solution itself came to 2.43 W/(m K), as a mean over directions. That and the figures below may be far off, and count as no values. In our tests, crystals that were too anharmonic mostly came out at 0.4 to 0.9 times their measured conductivities, but CuI at 4 times. The force constants were fitted to the forces in 70 randomly displaced supercells, with Born charges found by perturbation theory with r²SCAN.", "By direction, the solution came to 2.67 W/(m K) along a, 1.35 along b and 2.78 along c, and its principal values are 1.35, 2.50 and 3.44. The lowest lies along b. The lowest isn't settled, since much of it is tunnelling between modes, which this method overestimates across weakly bound layers or chains. The middle principal value, 2.50, may be too high, since 95% of it is tunnelling between modes, which this method overestimates across weakly bound chains or molecules.", "The heat capacity is 2.59 MJ/(m³ K). In displacements as large as classical thermal motion's, the cubic forces are 18% of the harmonic ones. The strongest bonds set that figure, which says little of a loosely held atom. Over all the modes, most of which carry little heat, the phonons' widths are on average 44.6% of their frequencies, and would be 4.9% without four-phonon scattering. Four-phonon collisions make 44% of the scattering of those that carry the heat.", "Half of the heat is carried by phonons below 39 cm⁻¹, and nine tenths below 80, in a spectrum that reaches 3397 and whose widest gap runs from 1669 to 3179. Half is carried by free paths of over 2.4 nm, in modes that hold 0.49% of the heat capacity. Half is carried by phonons that are faster than 2.1 km/s, and half by those that live longer than 1.1 ps. These medians follow whichever modes still carry the heat, so more scattering can raise them.", "By frequency, in steps of 20 cm⁻¹ from zero, the shares of the heat are 15, 39, 26, 10, 2, 1, 0, 1 and 2%, with 3% above 180. By branch, counted from the lowest at each wavevector, the first 6 carry 28, 17, 23, 7, 7 and 4%, and the other 102 together 13%.", "These are the 8 modes with the largest shares of the heat on this mesh of 147 wavevectors, each with its number of equivalent wavevectors, its frequency, speed and lifetime, and their joint share: branch 1 at q = (1/7, 0, −1/7), ×2, 17 cm⁻¹, 2.6 km/s, 5.6 ps, 6.5%; branch 3 at q = (1/7, 0, 0), ×2, 39 cm⁻¹, 4.1 km/s, 1.7 ps, 5.1%; branch 3 at q = (0, 0, 1/7), ×2, 43 cm⁻¹, 4.0 km/s, 1.9 ps, 5.0%; branch 3 at q = (0, 1/3, 0), ×2, 29 cm⁻¹, 2.9 km/s, 2.7 ps, 4.0%; branch 1 at q = (0, 1/3, 0), ×2, 16 cm⁻¹, 1.9 km/s, 6.3 ps, 3.9%; branch 1 at q = (0, 1/3, 1/7), ×4, 22 cm⁻¹, 3.0 km/s, 1.2 ps, 3.2%; branch 2 at q = (0, 1/3, 0), ×2, 25 cm⁻¹, 2.8 km/s, 1.9 ps, 2.7%; branch 2 at q = (1/7, 1/3, −1/7), ×4, 24 cm⁻¹, 2.1 km/s, 1.8 ps, 2.3%. The modes nearest Γ also stand for the longer waves that the mesh misses, so their shares, and those of the lowest frequencies, depend on the mesh. The four-phonon rates are sampled at random, so the lifetime and share of a mode that is scattered mostly that way can be far off.", "It would be 11% higher without four-phonon scattering, the same with one isotope of each element, and the same by relaxation times. Tunnelling between modes gives 94% of it, or 2.3 W/(m K), which is left out of the shares of the heat above. In grains of 100 nm, whose walls scatter every phonon, it is 2.42 W/(m K), or 100% as much. That includes 2.3 W/(m K) of tunnelling, which was calculated again with the walls' scattering added to the modes' widths. Of the heat in those grains, tunnelling aside, half is carried below 39 cm⁻¹ and nine tenths below 83, and the lowest three branches carry 67%. Tunnelling isn't calculated again for the mean values without four-phonon scattering and with one isotope of each element, but is held at 2.3 W/(m K).", "By the fitted force constants, the lowest optical mode at Γ is 39 cm⁻¹, with 44% of its kinetic energy on N (15% on N3 and 15% on N2), 29% on S and 23% on C (13% on C2 and 11% on C1); and the lowest mode of the waves that double the cell, at q = (0, 1/2, 0), is 24 cm⁻¹, with 42% of its kinetic energy on N (14% on N3 and 14% on N2), 31% on S and 24% on C (12% on C2 and 12% on C1). Under 40 cm⁻¹ the fit can be off by tens of cm⁻¹, and can hide a weak instability. A mode can be low because its atoms are heavy, so these shares needn't show which atom is held most loosely.", "At 600 K its phonons are strongly damped. Heat then also shifts their frequencies, which is left out, and can change the value by a third or more. The widths and the four-phonon share may be too high, and the conductivity too low, since the crystal has stiff bonds, with phonons up to 3397 cm⁻¹, and where such bonds swing, as in a molecular ion, this method can overstate four-phonon scattering. Hydrogen's zero-point motion is large, and its effect on the force constants is left out. In our test, r²SCAN gave LiH 1.5 times its measured conductivity, and NaH 3 times a pressed pellet's.", "In its harmonic spectrum, by frozen waves, a mode at Γ or on the zone's boundary is too soft, beside the calculation's noise, to be sure of its frequency or that it's real."]}, "run_times": {"this_property": ["Drawing of randomly displaced supercells: 6 s on 4 vCPUs (AMD EPYC).", "r²SCAN+rVV10 single point, 74 runs: from 5 s (108 atoms, 4 k-points) to 32 s (180 atoms, 3 k-points) on 16 vCPUs, summing to 14 min.", "r²SCAN DFPT permittivity and Born charges with their ground state (36 atoms, 24 k-points, further k-points of its own for the field's response): 21 s on 16 vCPUs (AMD EPYC).", "phono3py and FourPhonon, phonon Boltzmann transport with three-phonon scattering and randomly sampled four-phonon processes, after a fit of force constants to given forces (36 atoms, 147 three-phonon q-points): 12 min on 16 vCPUs (AMD EPYC).", "Together these used 7.1 vCPU-hours."]}}